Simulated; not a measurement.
{"formula": "Y2Fe14B", "space_group": "P4_2/mnm", "property": "relaxed structure and ground state", "method": {"name": "revPBE+D3", "program": "dft", "in_general": "The crystal is relaxed with density functional theory in a plane-wave PAW code, using revPBE+D3, with spin. That is revPBE, a GGA functional, with the D3(BJ) correction for dispersion forces. DFT starts from a learned potential's guess (PET-MAD or PET-OMat) where that lies near the starting structure, and from the starting structure too where the guess goes far. A few collinear magnetic orders are tried wherever a moment survives, and the relaxation keeps the starting symmetry unless such an order lowers it. All this is at 0 K, for perfectly ordered crystals, without zero-point energy, spin–orbit coupling or a Hubbard U."}, "values": {"volume_Å3_per_atom": 12.87, "density_g_per_cm3": 7.37, "formation_energy_eV_per_atom": -0.1, "band_gap_eV": 0.0, "magnetic_order": "ferromagnetic", "net_spin_moment_μB_per_formula_unit": 30.06, "largest_atomic_spin_moment_μB": 2.7}, "structure": {"cell": {"a": 8.626, "c": 11.762}, "sites": [["Y", "4f", 0.1422, 0.1422, 0], ["Y", "4g", 0.2667, 0.7333, 0], ["Fe", "4c", 0, 0.5, 0], ["Fe", "4e", 0, 0, 0.3839], ["Fe", "8j", 0.1828, 0.1828, 0.254], ["Fe", "8j", 0.4028, 0.4028, 0.3005], ["Fe", "16k", 0.0376, 0.6417, 0.1741], ["Fe", "16k", 0.0663, 0.7242, 0.3738], ["B", "4f", 0.3751, 0.3751, 0]], "relaxed_in": "revPBE+D3", "starting_structure": "a measured one from the Crystallography Open Database", "before_relaxation": {"space_group": "P4_2/mnm", "cell": {"a": 8.758, "c": 12.005}, "sites": [["Y", "4f", 0.143, 0.143, 0], ["Y", "4g", 0.27, 0.73, 0], ["Fe", "4c", 0, 0.5, 0], ["Fe", "4e", 0, 0, 0.385], ["Fe", "8j", 0.182, 0.182, 0.254], ["Fe", "8j", 0.402, 0.402, 0.295], ["Fe", "16k", 0.037, 0.64, 0.176], ["Fe", "16k", 0.067, 0.724, 0.372], ["B", "4f", 0.377, 0.377, 0]]}}, "measured": ["Measured at an unlisted temperature: a = 8.758 Å and c = 12.005 Å (Journal of the Less Common Metals, 1987; COD 1008997). The relaxed volume is 5.0% smaller. In the measured cell, the relaxed fractional coordinates put every atom within 0.07 Å of its measured place."], "notes_on_the_results": {"notes": ["Relaxed Y₂Fe₁₄B: space group P4_2/mnm, 68 atoms in the primitive cell, 12.87 Å³ per atom, 7.37 g/cm³", "Neighbours: Y1 has 1 B at 2.84 Å, 16 Fe at 3.00 to 3.32 Å and 3 Y (1 at 3.47 and 2 at 3.69 Å). Y2 has 16 Fe at 2.95 to 3.16 Å, 2 B at 3.23 Å and 2 Y at 3.69 Å. Fe1 has 8 Fe (4 at 2.41 and 4 at 2.50 Å) and 4 Y (2 at 3.06 and 2 at 3.32 Å). Fe2 has 2 B at 2.05 Å (96° apart), 9 Fe at 2.45 to 2.73 Å and 2 Y at 3.16 Å. Fe3 has 12 Fe at 2.58 to 2.74 Å and 2 Y at 2.96 and 3.03 Å. Fe4 has 9 Fe at 2.33 to 2.74 Å and 3 Y (1 at 3.13 and 2 at 3.15 Å). Fe5 has 10 Fe at 2.33 to 2.61 Å and 2 Y at 2.95 and 3.17 Å [icosahedron]. Fe6 has 1 B at 2.04 Å, 10 Fe at 2.42 to 2.97 Å and 2 Y at 3.00 Å. B has 6 Fe (4 at 2.04 and 2 at 2.05 Å) and 3 Y (1 at 2.84 and 2 at 3.23 Å).", "Formation energy: −0.100 eV per atom, from hcp Y (space group P6_3/mmc), ferromagnetic bcc Fe (space group Im-3m) and α-rhombohedral B (space group R-3m).", "Magnetism: ferromagnetic, with a net moment of 30.06 μB per formula unit (μ₀M = 1.601 T). The moments within atomic spheres, whose radii are about 0.4 of each atom's shortest bond and so grow with it, are Y1 −0.21, Y2 −0.22, Fe1 2.25, Fe2 1.97, Fe3 2.70, Fe4 2.14, Fe5 2.25, Fe6 2.11, B −0.15 μB.", "This is the lowest state found from 26 collinear starts. On the structure relaxed from parallel spins, rougher runs with fewer k-points give the states these energies in meV per Fe, by the share of pairs that are opposed: parallel, 0; none of Fe4–Fe5 at 2.33 Å, half of Fe1–Fe5 at 2.41 Å, none of Fe5–Fe6 at 2.47 Å and all of Fe1–Fe1 at 5.88 Å, +32; none of Fe4–Fe5 at 2.33 Å, half of Fe1–Fe5 at 2.41 Å, none of Fe5–Fe6 at 2.47 Å and none of Fe1–Fe1 at 5.88 Å, +33; all of Fe4–Fe5 at 2.33 Å, none of Fe1–Fe5 at 2.41 Å, none of Fe5–Fe6 at 2.47 Å and none of Fe1–Fe1 at 5.88 Å, +83. With each relaxed and with the full k-points, the best other state lies 28 meV per Fe higher. The list leaves out further states, from +81 up.", "Band gap (revPBE+D3): none, so it is a metal. The density of states at the Fermi level, averaged over about 0.1 eV, is 0.73 per eV per atom. Its spin polarisation is 5%, in favour of the minority spin."]}, "run_times": {"this_calculation": ["The learned potential PET-OMat, first guess at the structure, which DFT may not use (68 atoms): 11 s on 4 vCPUs (AMD EPYC).", "revPBE+D3 single point, 15 runs (68 atoms): from 21 s (36 k-points, light settings) to 3.0 min (96 k-points, spin-polarised) on 16 vCPUs, summing to 24 min.", "revPBE+D3 relaxation, 4 runs (68 atoms, 54 k-points): from 58 s (8 steps) to 6.3 min (spin-polarised, 6 steps) on 16 vCPUs, summing to 15 min.", "revPBE+D3 single point, with its SCF unconverged, 11 runs (spin-polarised, light settings): from 7.2 min (68 atoms, 36 k-points) to 2.0 h (136 atoms, 18 k-points) on 16 vCPUs, summing to 3.9 h.", "revPBE+D3 single point, 13 runs (spin-polarised, light settings): from 9.2 min (68 atoms, 36 k-points) to 1.8 h (136 atoms, 18 k-points) on 32 vCPUs, summing to 5.3 h.", "revPBE+D3 single point (68 atoms, 36 k-points, spin-polarised, light settings): 6.0 min on 16 vCPUs (AMD EPYC).", "revPBE+D3 single point with band energies (68 atoms, 96 k-points, bands at 39 k-points, spin-polarised): 2.2 min on 16 vCPUs (AMD EPYC).", "s-dftd3, D3 dispersion energies at several volumes (68 atoms): 1 s on 4 vCPUs (Intel Xeon).", "Together these used 243 vCPU-hours."]}}